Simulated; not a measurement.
{"fragment": "F", "formula": "F", "face": "TiN(100)", "about": "Part of a network of reactions for the thermal atomic layer deposition of TiN on itself. The slab was cut from the crystal at rev-vdW-DF2's lattice (a = 4.230 Å), and is 6.4 Å thick, with its lowest 50% of atoms held and N and Ti outermost. In rev-vdW-DF2 it had the lowest surface energy of 6 endings with the film's own formula, of 6 low-index faces that aren't polar, each in its smallest cell. In rev-vdW-DF2's tests of this slab with Cl, CO and an adatom, a finer k-mesh than the energies' moved an energy of adsorption by up to 0.03 eV (1.4%), a wider cell (where the site was the same) by 0.010 eV (0.5%), and more held layers by 0.12 eV (6.2%), where the percentages are of those energies' mean size. Its low work function can bring the program's warning of density in the vacuum, but 7.5 Å more vacuum moved the energies of NH₃, NH₂ and Br by under 0.001 eV (0.1% of their binding). Vibrations are taken on a rigid slab, so by the reduced mass the stretch of a bond to one of its N, other than H's, can be a quarter or more too low.", "method": "Plane-wave PAW DFT. rev-vdW-DF2 made the structures and vibrations, from starts that learned potentials proposed, and r²SCAN+rVV10, optB88-vdW and RPBE are single points on those structures. optB88-vdW is close kin to rev-vdW-DF2, so their agreement shows little, and RPBE has no dispersion, so it binds large fragments too weakly. A star marks what is adsorbed. Each fragment is alone in its cell on a clean face, where a film that grows is crowded and rough. Energies are electronic, with no zero-point energy unless they say so. The slab is Ti48N48, with its lowest 48 atoms held, in a cell of 1.07 nm² by 22.5 Å, with a dipole correction. Its k-mesh is 2×2 shifted for structures and 3×3 for energies, which are extrapolated from a Gaussian smearing of 0.2 eV. Each energy had a search for lower electronic states. rev-vdW-DF2's also tested for a magnet, and the other methods have spin only where it found one. Free molecules and solids were relaxed in rev-vdW-DF2 too, in cells and meshes of their own, and each method has one cutoff for them and the slab. Atoms count as bonded within 1.22 times the sum of their covalent radii plus 0.1 Å, and hollows of different stacking aren't told apart. Wavenumbers are with the slab held still, so by the reduced mass the stretch of a bond to one of its atoms is too low, by up to about half where that atom is much the lighter.", "search": "The learned potential PET-MAD relaxed 32 starts, which were made by docking it at random sites. Another learned potential relaxed 48 more starts. DFT relaxed 2 of the proposed structures.", "known_errors": ["Against 9 binding energies of H, O and small molecules on Ru, Rh and Ir, derived from measurements, the mean absolute error was 0.33 eV (29% of the mean size) in rev-vdW-DF2, 0.49 (43%) in r²SCAN+rVV10, 0.33 (29%) in optB88-vdW and 0.29 (25%) in RPBE. In rev-vdW-DF2, all of them were too strong. RPBE's error is mostly that of NH₃ and two alkanes, which it binds too weakly or not at all. In rev-vdW-DF2, 7 differences between them of over 0.2 eV (0.61 on average) were 25% off, and 100% had the right sign. So rev-vdW-DF2 missed our pass mark (0.2 eV and 25%, with differences under 50% off and 85% right in sign). Trends between faces are barely tested. No measured case had a halogen, a precursor or a large ligand, or was on Mo or a compound.", "A random 75 early fragments were searched again, about three times as hard and from another seed. In rev-vdW-DF2 that found a state over 0.1 eV lower (3% of a mean formation energy) in 6 of them, by at most 0.8 eV. The larger ones among them had had about 50 to 65 starts on PET-MAD, where later ones have 112."], "adsorption_energy_eV": {"reaction": "F(g) → F*", "unpaired_electrons_in_the_gas": 1, "rev-vdW-DF2": -5.52, "r²SCAN+rVV10": -5.54, "optB88-vdW": -5.56, "RPBE": -5.14, "range": "0.42 eV, 8% of their mean size (0.04 eV without RPBE)", "signs": "agree"}, "formation_energy_eV": {"reaction": "HF(g) → F* + 0.5 H2(g)", "rev-vdW-DF2": -1.63, "r²SCAN+rVV10": -1.87, "optB88-vdW": -1.76, "RPBE": -1.46, "range": "0.41 eV, 24% of their mean size (0.24 eV without RPBE)", "signs": "agree"}, "desorption": {"about": "Whole, by detailed balance with an ideal gas, assuming that every collision sticks with no barrier, on 15 sites a nm². It may react sooner. The adsorbate's atoms vibrate harmonically on a rigid slab, with imaginary modes and those under 50 cm⁻¹ raised to that, which understates the entropy of what is loosely bound.", "°C": [200, 300, 400], "rev-vdW-DF2_zero_point_change_on_adsorbing_eV": 0.05, "free_energy_of_adsorption_at_10_Pa_eV": {"rev-vdW-DF2": [-4.5, -4.3, -4.09], "r²SCAN+rVV10": [-4.52, -4.31, -4.11], "optB88-vdW": [-4.54, -4.33, -4.12], "RPBE": [-4.12, -3.91, -3.71]}, "log10_rate_constant_per_s": {"rev-vdW-DF2": [-43.7, -33.5, -26.4], "r²SCAN+rVV10": [-43.9, -33.7, -26.6], "optB88-vdW": [-44.1, -33.9, -26.7], "RPBE": [-39.7, -30.2, -23.6], "range": [4.4, 3.7, 3.1], "range_without_RPBE": [0.4, 0.4, 0.3]}}, "in_rev-vdW-DF2": {"bonded": "F to 1 Ti", "bonds_to_the_slab_Å": {"F1–Ti(s)": [1.83]}, "bader_charge_e": -0.68, "work_function_eV": {"clean": 3.17, "with_it": 3.74}, "d_band_centre_of_the_bonded_atoms_when_clean_eV": 0.79, "largest_move_of_a_slab_atom_Å": 0.3, "wavenumbers_cm-1": "144 144 512", "structure_Å": "F1 0.00 0.00 1.98; Ti(s) 0.00 0.00 0.15"}, "run_times": ["a search for a fragment's poses with the learned potential PET-MAD (97 atoms): 85 s on 16 vCPUs (Intel Xeon).", "relaxations with a learned potential, and not DFT (97 atoms): 5 s on one shared H100.", "rev-vdW-DF2 relaxation of a slab, 3 runs (96 to 97 atoms): 72 to 122 s each on 16 vCPUs (AMD EPYC, Intel Xeon).", "rev-vdW-DF2 single point on a slab, with a search for lower electronic states, 3 runs (96 to 97 atoms): 50 to 1,014 s each on 16 vCPUs (AMD EPYC, Intel Xeon).", "r²SCAN+rVV10 single point on a slab, with a search for lower electronic states, 2 runs (96 to 97 atoms): 126 to 131 s each on 16 vCPUs (AMD EPYC).", "optB88-vdW single point on a slab, with a search for lower electronic states, 2 runs (96 to 97 atoms): 92 to 105 s each on 16 vCPUs (Intel Xeon).", "RPBE single point on a slab, with a search for lower electronic states, 2 runs (96 to 97 atoms): 47 to 64 s each on 16 vCPUs (AMD EPYC, Intel Xeon).", "rev-vdW-DF2 force constants of an adsorbate by finite differences in the DFT code (97 atoms): 110 s on 16 vCPUs (Intel Xeon)."]}